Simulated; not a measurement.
{"formula": "Cs2ZrF6", "space_group": "P-3m1", "property": "point defect", "of": {"defect": "Cl on F's site"}, "method": {"name": "r²SCAN supercell at one k-point, searched from several starting structures in PBEsol, corrected for its size, and set against HSE06's band edges", "program": "VASP 6.6.1, with our DFT code for the band edges and the permittivity, and pydefect 0.10.1 for the correction"}, "notes": ["Charges from +2 to −2 were calculated, in a supercell of 54 atoms whose images lie 10.0 Å apart. There, at one mean-value k-point, away from Γ, VASP relaxed 16 defect structures with PBEsol, and then, with r²SCAN, the best at each charge that the defect held. A relaxation stops, often at its first step in the second functional, once it is predicted to gain under 4 meV more in the first or 8 meV in the second, and that gain is counted. One that runs out of steps may have up to 50 meV left. The size correction (after Kumagai and Oba) uses a static permittivity of 7.5 to 7.6 by axis.", "An electron that might trap itself beside it wasn't sought. Only the nearest neighbours are listed, so longer bonds may be left out.", "The remaining notes are on the crystal's structure and ground state.", "The gap of a halide in r²SCAN is typically 25 to 35% too narrow, by our tests."], "caution": "Some of these results are doubtful; see the notes after them.", "values": {"stable_charges": null, "transition_levels": null, "formation_energy_with_fermi_level_at_valence_band_top_eV": null, "formation_energy_with_fermi_level_in_mid_gap_eV": null}, "structure": {"cell": {"a": 6.4, "c": 4.977}, "sites": [["Cs", "2d", "1/3", "2/3", 0.3023], ["Zr", "1a", 0, 0, 0], ["F", "6i", 0.1521, 0.8479, 0.7771]], "relaxed_in": "r²SCAN", "starting_structure": "a measured one from the Crystallography Open Database"}, "ground_state": {"method": "r²SCAN", "program": "our DFT code", "energy_above_hull_meV_per_atom": 0, "magnetic_order": "none"}, "notes_on_the_results": {"notes": ["The band edges are HSE06's, by our DFT code, 9.2 eV apart. Aligned by the mean electrostatic potential, HSE06's valence-band top lies 1.06 eV below r²SCAN's, and its conduction-band bottom 0.48 eV above r²SCAN's, whose gap is 7.68 eV with the supercell's settings. Unless it is said below, a deep level stays put while those edges move, so its depth changes by that edge's shift.", "The defect's levels aren't settled, since at a charge of +2 the whole cell rearranged. Started from the same rearrangement, the perfect supercell gains nothing that matters in PBEsol, so the rearrangement is the defect's own, and reaches too far for this cell.", "The study goes on without counting those runs of the defect, so none of the numbers below is settled. As the Fermi level rises through the gap, the defect's charge goes from +2 to +1, then 0, then −1. (+2/+1) lies 1.56 eV above the valence-band top and 7.65 eV below the conduction-band bottom. (+1/0) lies 2.04 eV above the valence-band top and 7.18 eV below the conduction-band bottom. (0/−1) lies 8.73 eV above the valence-band top and 0.48 eV below the conduction-band bottom.", "At a charge of 0, it has 1 Zr at 2.49 Å and 4 Cs at 3.20 to 3.35 Å, where F had 1 Zr at 2.02 Å and 4 Cs at 3.10 to 3.30 Å. At a charge of −1, with one unpaired electron and 83% of the atoms' spin on one Zr, it has 1 Zr at 2.57 Å and 4 Cs at 3.14 to 3.28 Å, where F had 1 Zr at 2.02 Å and 4 Cs at 3.10 to 3.30 Å, and lies 0.3 Å off the site. At a charge of +1, with one unpaired electron and 92% of the atoms' spin on one Cl and one F, it has 1 F at 2.29 Å and 1 Zr at 2.68 Å, where F had 1 Zr at 2.02 Å, and lies 0.5 Å off the site. At a charge of +2, it has 2 F at 1.78 to 1.98 Å, where F had 1 Zr at 2.02 Å (of which 1 Zr is now 2.69 Å away), and lies 0.8 Å off the site, and one F atom has moved 1.4 Å towards the defect's site.", "Formation energy, not settled: 0.63 eV with the Fermi level in mid-gap (−2.97 eV at the valence-band top and 0.15 eV at the conduction-band bottom), under the conditions of growth that favour the defect most, with chemical potentials, counted from the elements at 0 K, of −1.20 eV for Cl and −3.02 eV for F, in equilibrium with solid CsZrF₅ (structure by analogy) and solid CsCl from the Materials Project. Where the energy is below zero, the defect would form until it had moved the Fermi level.", "At a charge of +1 the defect can capture an electron from the conduction-band bottom, which frees 7.18 eV. Its luminescence isn't settled, since its levels aren't, so these numbers are only for information. The atoms then move, by 7.1 amu^½ Å in mass-weighted distance, and give 2.34 eV to phonons, so the emission peaks at 4.84 eV. Of that relaxation, 0.60 eV is the correction for the cell's size, mostly for the ions' polarisation beyond it. The motion and its forces are only those within the cell. By the forces that set off that motion, the phonons' mean energy is 42 meV, and so the Huang–Rhys factor is 55. That makes the band 0.74 eV wide at half its height in the cold, and 0.90 eV at 300 K. The two states' parabolas cross 2.5 eV up, which is the classical barrier to capture without light. Any error in HSE06's gap passes into these energies.", "At a charge of +2 at least one starting structure didn't settle, or rearranged the whole cell, and is left out.", "These further numbers aren't settled. Another state at a charge of +2 isn't counted, since the whole cell rearranged. If it is counted, then by r²SCAN's own states, at +2, +1, 0 and −1, (+2/+1) lies 1.90 eV above the valence-band top.", "The remaining notes are on the crystal's structure and ground state.", "Learned potentials relaxed some other structures of this formula and put them higher, and DFT didn't calculate them, so one may still be lower."], "on_the_method": {"known_error": "This sort of defect wasn't checked systematically, but donors' levels deeper than 0.1 eV were 0.4 eV from measured ones on average, and anion vacancies' 0.6 eV; formation energies were 0.5 eV off for Schottky and Frenkel pairs, nearly all in halides, and a like calculation of neutral oxygen vacancies was 0.8 eV off."}}, "run_times": {"this_property": ["Our DFT code, r²SCAN single point (9 atoms, 60 k-points): 10 s on 4 vCPUs (Intel Xeon).", "Our DFT code, HSE06 single point with band energies (9 atoms, 36 k-points, bands at 2 k-points): 24 s on 16 vCPUs (Intel Xeon).", "Our DFT code, r²SCAN single point with band energies (9 atoms, 150 k-points, bands at 4 k-points): 12 s on 4 vCPUs (Intel Xeon).", "Our DFT code, r²SCAN DFPT Γ-point phonons, permittivity and Born charges with their ground state (9 atoms, 60 k-points, further k-points of its own for the field's response): 15 s on 16 vCPUs (AMD EPYC).", "pydefect, finite-size charge corrections, 17 runs: 1 to 3 s each on 4 vCPUs, summing to 35 s.", "Its runs, timed or not, include those on the perfect crystal, and any on an element, but not those behind its hull of competing phases."]}}